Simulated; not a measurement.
{"formula": "FeTaO4", "space_group": "Cmmm", "property": "magnetic ground state among collinear orders", "method": {"name": "r²SCAN+U (U = 2.5 eV on Fe)", "program": "dft", "known_error": "On oxides and halides with a U in our tests, it told rightly whether a magnet has a net moment or is an antiferromagnet in 158 of 184, missed measured ordered moments by 0.3 μB on average, and gave an order to 10 of 11 that really have none. Its competing phases and elements may have used any of our builds. Put on one zero, their energies agreed within 0.13 meV per atom in nine of ten, but about one magnetic run in fifty ended in another state."}, "notes": ["The moments are spins alone, and a site's is that within a sphere whose radius is about 0.4 of its atom's shortest bond.", "A label such as O1 counts that element's sites, in the structure's order.", "The values with spin–orbit coupling rest on a further run, with no atom moved and the spins started along c. All the others leave it out.", "In our tests on oxides, the gap in r²SCAN with a U missed measured ones by 0.5 eV on average, and was about as often too wide as too narrow."], "caution": "Some of these results are doubtful; see the notes after them.", "structure": {"cell": {"a": 6.538, "b": 6.711, "c": 3.057}, "sites": [["Fe", "2a", 0, 0, 0], ["Ta", "2c", 0.5, 0, 0.5], ["O", "4h", 0.1996, 0, 0.5], ["O", "4i", 0, 0.3081, 0]], "relaxed_in": "r²SCAN+U (U = 2.5 eV on Fe)", "starting_structure": "a calculated one from the Alexandria database"}, "values": {"magnetic_order": "antiferromagnetic", "kind_of_order_is_decided_in_this_method": true, "net_moment_μB_per_formula_unit": 0.0, "site_moments_μB": {"Fe": [4.03, -4.03], "O1": [0.18, -0.18], "O2": [0.05, -0.05]}, "with_spin_orbit": {"sizes_of_spin_moments_μB": {"Fe": 4.03, "O": {"from": 0.05, "to": 0.18}}}, "without_it_on_the_same_k_points": {"sizes_of_spin_moments_μB": {"Fe": 4.03, "O": {"from": 0.05, "to": 0.18}}}, "list_of_orders": [{"order": "the ground state's order (spins opposed in none of the Fe–Fe pairs at 3.06 Å and half at 4.68 Å)", "energy_meV_per_magnetic_atom": -19.0}, {"order": "spins opposed in all of the Fe–Fe pairs at 3.06 Å and none at 4.68 Å", "energy_meV_per_magnetic_atom": -9.1}, {"order": "spins opposed in all of the Fe–Fe pairs at 3.06 Å and all at 4.68 Å", "energy_meV_per_magnetic_atom": -6.8}, {"order": "spins opposed in half of the Fe–Fe pairs at 3.06 Å and all at 4.68 Å", "energy_meV_per_magnetic_atom": -6.2}, {"order": "parallel spins", "energy_meV_per_magnetic_atom": 0}]}, "ground_state": {"method": "r²SCAN+U", "program": "dft", "energy_above_hull_meV_per_atom": 33}, "notes_on_the_results": {"notes": ["By their coarse meshes of k-points, the list's energies can be several meV off.", "The crystal lies 33 meV per atom above another structure of this formula, one from the Materials Project in space group P2/c.", "Spins are parallel out to 3.06 Å, and opposed in half of the Fe–Fe pairs at 4.68 Å and in half at 5.59 Å. The spins form alternating (110) layers, 4.7 Å apart.", "This is the lowest state found from nine collinear starts. The list's distances and energies, per Fe, are from rougher runs with fewer k-points, on the structure relaxed from parallel spins. With the full k-points, and relaxed only where that promised a gain, this state lies 18.9 meV per Fe below parallel spins. Relaxing this order promised next to no gain, so its structure is the one to which the parallel start relaxed. The list leaves out further states, from −5.4 up."]}}